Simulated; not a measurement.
{"formula": "RbPb2NpBr8", "space_group": "P2/m", "property": "magnetic ground state among collinear orders", "method": {"name": "r²SCAN+U (U = 1 eV on Np)", "program": "dft", "known_error": "Our tests don't give its error for the magnetic order of a compound of Np or Pu, and it can choose the wrong order, or give one to a crystal that really has none."}, "notes": ["The moments are spins alone, and a site's is that within a sphere whose radius is about 0.4 of its atom's shortest bond.", "The values with spin–orbit coupling rest on a further run, with no atom moved and the spins started along c. All the others leave it out. A small change in an actinide's spin doesn't show that the coupling matters little.", "The moments on neptunium are the spins alone, without the orbital moment, which opposes the spin and is usually as large or larger. The real moments on neptunium, and their order, may be quite different, or they may vanish.", "With spin–orbit coupling a gap in r²SCAN+U is usually too narrow, so it needn't be nearer the real one than the gap without."], "caution": "Some of these results are doubtful; see the notes after them.", "values": {"magnetic_order": "ferromagnetic", "kind_of_order_is_decided_in_this_method": false, "net_moment_μB_per_formula_unit": 4.0, "magnetisation_T": 0.1, "site_moments_μB": {"Np": 3.78}, "with_spin_orbit": {"sizes_of_spin_moments_μB": {"Np": 3.65}, "net_spin_moment_μB_per_formula_unit": 3.88}, "without_it_on_the_same_k_points": {"sizes_of_spin_moments_μB": {"Np": 3.78}, "net_spin_moment_μB_per_formula_unit": 4.0}, "list_of_orders": [{"order": "spins opposed in none of the Np–Np pairs at 6.99 Å, all at 7.19 Å and none at 9.33 Å", "energy_meV_per_magnetic_atom": -0.8}, {"order": "spins opposed in all of the Np–Np pairs at 6.99 Å, none at 7.19 Å and all at 9.33 Å", "energy_meV_per_magnetic_atom": -0.5}, {"order": "spins opposed in none of the Np–Np pairs at 6.99 Å, all at 7.19 Å and all at 9.33 Å", "energy_meV_per_magnetic_atom": -0.5}, {"order": "spins opposed in all of the Np–Np pairs at 6.99 Å, none at 7.19 Å and none at 9.33 Å", "energy_meV_per_magnetic_atom": -0.4}, {"order": "parallel spins", "energy_meV_per_magnetic_atom": 0}]}, "structure": {"cell": {"a": 6.989, "b": 9.327, "c": 7.187, "beta": 90.82}, "sites": [["Rb", "1a", 0, 0, 0], ["Pb", "2l", 0.5, 0.2472, 0.5], ["Np", "1b", 0, 0.5, 0], ["Br", "2m", 0.2646, 0, 0.6176], ["Br", "2n", 0.2421, 0.5, 0.6673], ["Br", "4o", 0.2543, 0.2818, 0.1502]], "relaxed_in": "r²SCAN+U (U = 1 eV on Np)", "starting_structure": "a calculated one from the Alexandria database"}, "ground_state": {"method": "r²SCAN+U", "program": "dft", "energy_above_hull_meV_per_atom": 52}, "notes_on_the_results": {"notes": ["By their coarse meshes of k-points, the list's energies can be several meV off.", "The lowest orders that were compared lie within 1 meV per magnetic atom of each other, so in this method the crystal would order only below about 10 K, if at all, unless other pairs of spins couple more strongly.", "The magnetic order is undecided, since the lowest states are too close to rank with confidence. One of them has opposed spins and no net moment, and the values are for another.", "This is the lowest state found from eight collinear starts. The list's distances and energies, per Np, are from rougher runs with fewer k-points, on the structure relaxed from parallel spins. With the full k-points, and relaxed only where that promised a gain, the best other state lies 0.1 meV per Np higher. The gap depends on the order: in r²SCAN+U and on the same k-points, another state, with opposed spins and no net moment, has a gap that is 0.06 eV wider. The list leaves out further states, from 0.0 up.", "The electrons with a U may settle in several states, and this is the lowest that a search found in this cell."]}}